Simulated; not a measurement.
{"formula": "PdCr3S6", "space_group": "R-3", "property": "Bader charges", "method": {"name": "r²SCAN, with Bader's analysis of the density", "program": "our DFT code", "known_error": "In our tests on over 100 crystals, our DFT code's and VASP's mean charges of an element differed by 0.01 e in the median, and by about 0.3 e at most, in perchlorates, where our DFT code's match a calculation with all the electrons."}, "notes": ["A Bader charge is not an oxidation state: in a salt it's usually smaller, and in an alloy it also counts how the atoms share the space.", "Our own script averages the atoms' charges, and gives any maximum of the density on a bond between two like atoms of a non-metal or metalloid to those atoms.", "Electrons between the atoms, as in an electride, count as an atom's unless the density has a maximum there.", "The remaining notes are on the crystal's structure and ground state.", "Without a U, r²SCAN can turn an insulating sulfide or selenide with moments into a metal, as r²SCAN did GaV₄S₈ in our tests, though most such metals had no gap in HSE06 either.", "r²SCAN can give a metal moments that are too large, or that the real one lacks, and can choose the wrong order."], "caution": "The crystal's structure or ground state is in some doubt; see the notes after the results.", "structure": {"cell": {"a": 5.947, "c": 17.275}, "sites": [["Pd", "3a", 0, 0, 0], ["Cr", "3b", 0, 0, 0.5], ["Cr", "6c", 0, 0, 0.1763], ["S", "18f", 0.0091, 0.3498, 0.7562]], "relaxed_in": "r²SCAN", "starting_structure": "a calculated one from the Alexandria database"}, "values": {"mean_charges_e": {"Pd": 0.58, "Cr": 1.39, "S": -0.79}, "mean_basin_volumes_Å3": {"Pd": 14.8, "Cr": 9.4, "S": 22.2}}, "ground_state": {"method": "r²SCAN", "program": "our DFT code", "energy_above_hull_meV_per_atom": 73, "magnetic_order": "ferrimagnetic", "kind_of_order_is_decided_in_this_method": false}, "notes_on_the_results": {"notes": ["The remaining notes are on the crystal's structure and ground state.", "The magnetic order is undecided, since the lowest states are too close to rank with confidence."]}, "run_times": {"this_property": ["Our DFT code, r²SCAN single point with Bader charges (10 atoms, 8×8×8 k-mesh, spin-polarised): 26 s on 16 vCPUs (AMD EPYC)."]}}